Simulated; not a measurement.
{"formula": "CeY3(BO3)4", "space_group": "R32", "property": "refractive index and optical absorption", "method": {"name": "r²SCAN+U by independent particles, moved to HSE06's gap, without excitons, local fields, phonons or spin–orbit coupling", "program": "dft", "known_error": "We have no test on magnets, and in our tests on 54 other crystals with direct gaps over 1.2 eV, it missed the refractive index measured below the gap by 3% on average."}, "notes": ["Spin–orbit coupling, which is left out, splits a partly filled f shell, and may change the gap and this spectrum markedly.", "The onsets share the error of HSE06's gap. We have no test on such magnets, and in our tests on 44 magnetic insulators of 3d metals HSE06 missed the measured gap by 0.7 eV on average.", "The remaining notes are on the crystal's structure and ground state.", "In our tests on UO₂, CeO₂ and CeF₃, the gap in r²SCAN+U was about 1 to 3 eV too narrow (against the measured gaps in Chen and Kaltsoyannis, J. Phys. Chem. C 126, 11426, 2022; Lukens et al., Chemical Science, 2023; and Itoh et al., Journal of Luminescence, 2009).", "r²SCAN+U can choose the wrong magnetic order, or give one to a crystal that really has none."], "caution": "Some of these results are doubtful; see the notes after them.", "structure": {"cell": {"a": 10.126, "c": 8.53}, "sites": [["Ce", "3a", 0, 0, 0], ["Y", "9d", 0.5371, 0, 0], ["B", "3b", 0, 0, 0.5], ["B", "9e", 0.4614, 0, 0.5], ["O", "9e", 0.5967, 0, 0.5], ["O", "9e", 0.8644, 0, 0.5], ["O", "18f", 0.006, 0.2011, 0.1719]], "relaxed_in": "r²SCAN+U (U = 1 eV on Ce)", "starting_structure": "a calculated one from the Alexandria database"}, "values": {"refractive_index_at_long_wavelengths": 1.68, "electronic_permittivity": 2.82, "refractive_index_at_589_nm": 1.69, "refractive_index_at_589_nm_by_polarisation": {"across c": 1.71, "along c": 1.66}, "birefringence_at_long_wavelengths": 0.047, "birefringence_at_589_nm": 0.049, "abbe_number": 77, "onset_of_direct_absorption_at_1_per_μm_eV": 6.61, "onset_above_band_gap_eV": 1.84, "onset_of_direct_absorption_at_10_per_μm_eV": 8.74, "direct_absorption_at_589_nm_per_μm": 0, "efficiency_of_an_ideal_solar_cell_0.5_μm_thick_by_direct_absorption_percent": 0.0}, "ground_state": {"method": "r²SCAN+U", "program": "dft", "energy_above_hull_meV_per_atom": 48, "magnetic_order": "ferromagnetic", "kind_of_order_is_decided_in_this_method": false}, "notes_on_the_results": {"notes": ["Every transition is moved up by 2.75 eV, which makes the least direct gap 4.78 eV, as in HSE06. That is also its band gap, to within 0.02 eV.", "The transition across r²SCAN+U's least direct gap, at Γ, is forbidden or nearly so: its Kane energy 2|p|²/m is under 0.01 eV. No transition at that point up to 3.0 eV higher has a mean Kane energy of 1 eV.", "Direct absorption that is under 1 per μm, but can still matter in a thick piece, begins at the least direct gap of 4.78 eV.", "Some polarisation reaches 1 per μm at 6.60 eV, and at 6.76 eV all of them do, a spread of 0.16 eV. By axis, it is first reached at 6.76 eV across c and 6.60 eV along c.", "Up to 12 eV, the mean ε₂, smoothed by 0.1 eV, has peaks of 0.40 at 7.8 eV and 5.0 at 10.9 eV.", "The shift exceeds the gap that it corrects, so the strength of the absorption near the edge is uncertain. Where that absorption is strong, the index is uncertain too, even at long wavelengths. In a magnet one shift for all transitions is crude, and those within an ion's own shell, which colour many such crystals, are missing. r²SCAN+U misplaces the f levels of Ce, so the transitions from or to them are unreliable.", "The remaining notes are on the crystal's structure and ground state.", "The magnetic order is undecided, since the lowest states are too close to rank with confidence."]}, "run_times": {"this_property": ["HSE06 single point with band energies (20 atoms, 28 k-points, bands at 2 k-points, spin-polarised): 2.3 min on 16 vCPUs (Intel Xeon).", "r²SCAN+U single point with independent-particle optics, 2 runs (20 atoms, 160 k-points, spin-polarised): 64 s (1 k-point for the optics, 55 empty bands) and 10 min (84 empty bands, k·p interpolation between the k-points) on 16 vCPUs (Intel Xeon).", "Together these used 3.6 vCPU-hours."]}}